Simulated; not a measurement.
{"formula": "Mn2IrS6", "space_group": "P-1", "property": "effective masses", "method": {"name": "r²SCAN+rVV10 without spin–orbit coupling or phonons, as the bare bands' conductivity masses, averaged over each edge's carriers at 300 K", "program": "The DFT code and BoltzTraP2 26.3.1", "known_error": "We have no test on magnets, whose masses depend strongly on the functional."}, "notes": ["A carrier's mass is the harmonic mean over directions.", "The distance to the next band is the least at one k-point, among the states within 0.1 eV of the edge.", "Spin–orbit coupling on its heavy atoms can change the masses markedly.", "The moments are held in their order, which a real crystal may have lost at 300 K. Another order, even of nearly the same energy, can halve or double a heavy mass.", "Values are capped at 50 mₑ. A heavier mass is only rough, and the interpolation's noise can make it far too light.", "The remaining notes are on the crystal's structure and ground state.", "r²SCAN+rVV10 can choose the wrong magnetic order, or give one to a crystal that really has none."], "caution": "Some of these results are doubtful; see the notes after them.", "structure": {"cell": {"a": 6.533, "b": 7.678, "c": 7.791, "alpha": 97.86, "beta": 102.36, "gamma": 115.08}, "sites": [["Mn", "2i", 0.234, 0.1549, 0.1531], ["Mn", "2i", 0.2485, 0.8302, 0.8364], ["Ir", "2i", 0.2822, 0.4987, 0.4991], ["S", "2i", 0.116, 0.7234, 0.5156], ["S", "2i", 0.1269, 0.4064, 0.1723], ["S", "2i", 0.1281, 0.0759, 0.8365], ["S", "2i", 0.3597, 0.2288, 0.4737], ["S", "2i", 0.378, 0.9244, 0.1532], ["S", "2i", 0.391, 0.5975, 0.8235]], "relaxed_in": "r²SCAN+rVV10", "starting_structure": "a calculated one from the Alexandria database"}, "values": {"electron_mass_mₑ": 1.9, "electron_masses_by_direction_mₑ": {"at 6° from a": 1.0, "at 6° from [111]": 1.8, "at 12° from [01−1]": "over 50"}, "electron_mass_within_layers_mₑ": 1.3, "electron_density_of_states_mass_mₑ": 3.0, "effective_density_of_conduction_states_at_300_K_per_cm3": 1.3e+20, "distance_to_the_next_conduction_band_of_its_spin_eV": 0.17, "hole_mass_mₑ": 0.53, "hole_masses_by_direction_mₑ": {"at 6° from a": 0.25, "at 4° from [111]": 0.6, "at 11° from [01−1]": 26}, "hole_mass_within_layers_mₑ": 0.35, "hole_density_of_states_mass_mₑ": 1.4, "effective_density_of_valence_states_at_300_K_per_cm3": 4e+19, "distance_to_the_next_valence_band_of_its_spin_eV": 0.07}, "ground_state": {"method": "r²SCAN+rVV10", "program": "dft", "energy_above_hull_meV_per_atom": 64, "magnetic_order": "antiferromagnetic"}, "notes_on_the_results": {"notes": ["Electrons: 1.01 mₑ at 6° from a, 1.78 at 6° from [111] and 51 at 12° from [01−1], with a harmonic mean of 1.91. Within the layers the mass runs from 1.01 mₑ at 6° from a to 1.79 at 5° from [111], with a harmonic mean of 1.29. Their density-of-states mass, with all bands and valleys, is 3.04 mₑ. At the edge's own wavevector, the next band of its spin lies 0.26 eV higher. Among the states within 0.1 eV of the edge, that vertical distance falls to about 0.17 eV.", "The gap of these bands, 0.22 eV, is well under HSE06's, 0.71, but HSE06 can overstate the gaps of such compounds, so either may be the nearer.", "The real crystal may be a metal, without these band edges.", "The magnetic cell is twice as large as the crystal's primitive cell. That folds the bands, so the next band can be the same one, brought from another wavevector.", "The remaining notes are on the crystal's structure and ground state.", "The crystal's relaxation began in space group C2/m with 9 atoms in the primitive cell, and didn't keep that symmetry.", "Against the structure on which the magnetic orders were first compared, the lowest one's relaxation shifts atoms by up to 0.22 Å.", "The ground state's band edges weren't searched for again with spin–orbit coupling, so its gap with that may be too wide.", "Calculated moments can open a gap as narrow as this crystal's in one that is really a metal, as r²SCAN's do in TaSe₂, though a real gap may also be wider."]}, "run_times": {"this_property": ["r²SCAN+rVV10 single point with band energies, 8 runs (36 atoms, 160 k-points, spin-polarised): from 88 s (bands at 46 k-points) to 4.0 min (bands at 261 k-points) on 16 vCPUs (AMD EPYC), summing to 23 min.", "BoltzTraP2, band interpolation and Boltzmann transport (36 atoms, 16 bands, 607 irreducible k-points): 45 s on 4 vCPUs (AMD EPYC).", "Together these used 6.3 vCPU-hours."]}}